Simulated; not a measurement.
{"formula": "AgFe2S3", "space_group": "P2_1/c", "property": "electric field gradients and quadrupole couplings", "method": {"name": "r²SCAN", "program": "dft", "known_error": "In our tests on 74 crystals, none a known magnet or with a U, 83 quadrupole couplings lay typically 10% from the measured ones, but small ones can be far off, and in four salts with nearly degenerate d orbitals Fe's Mössbauer splittings were mostly 1.6 to 3 times too large."}, "notes": ["The gradients are for atoms at rest. Vzz is the tensor's principal value of largest size. A coupling is the size of eQVzz/h, for the isotope's tabulated quadrupole moment Q (Stone, IAEA, INDC(NDS)-0833, 2021). A site's number counts its element's sites in the structure's order.", "The gradients are those of the magnetic state, whose order, uneven filling of the orbitals or slight distortion can give a site a gradient or an asymmetry that the structure's symmetry forbids. Where it makes a site's atoms differ, the largest is given. An NQR line leaves out the hyperfine field of that order, which would split it.", "The remaining notes are on the crystal's structure and ground state.", "r²SCAN's large moments can open a gap in a chalcogenide or pnictide of Fe, Co or Ni that is really a metal, as FeSe is, though a real gap may also be over twice as wide.", "r²SCAN can choose the wrong magnetic order, or give one to a crystal that really has none."], "caution": "Some of these results are doubtful; see the notes after them.", "values": {"sites": {"Ag": {"Vzz_1e21_V_per_m2": -3.54, "asymmetry": 0.77}, "Fe1": {"Vzz_1e21_V_per_m2": 5.28, "asymmetry": 0.04}, "Fe2": {"Vzz_1e21_V_per_m2": 5.91, "asymmetry": 0.26}, "S1": {"Vzz_1e21_V_per_m2": -2.6, "asymmetry": 0.59, "Vzz_axis": "at 84° to its shortest bond (to Fe)", "isotope": "33S", "quadrupole_coupling_size_MHz": 4.37, "highest_NQR_line_MHz": 2.31}, "S2": {"Vzz_1e21_V_per_m2": -0.52, "asymmetry": 0.6, "Vzz_axis": "at 89° to its shortest bond (to Fe)", "isotope": "33S", "quadrupole_coupling_size_MHz": 0.878, "highest_NQR_line_MHz": 0.464}, "S3": {"Vzz_1e21_V_per_m2": -2.27, "asymmetry": 0.95, "Vzz_axis": "at 89° to its shortest bond (to Fe)", "isotope": "33S", "quadrupole_coupling_size_MHz": 3.81, "highest_NQR_line_MHz": 2.18}}}, "structure": {"cell": {"a": 6.657, "b": 6.54, "c": 13.226, "beta": 120.6}, "sites": [["Ag", "4e", 0.1616, 0.114, 0.3299], ["Fe", "4e", 0.1771, 0.6233, 0.5045], ["Fe", "4e", 0.5037, 0.6286, 0.3326], ["S", "4e", 0.1543, 0.2275, 0.0047], ["S", "4e", 0.206, 0.7336, 0.3521], ["S", "4e", 0.4963, 0.7213, 0.6768]], "relaxed_in": "r²SCAN", "starting_structure": "a measured one from the Crystallography Open Database"}, "ground_state": {"method": "r²SCAN", "program": "dft", "energy_above_hull_meV_per_atom": 0, "magnetic_order": "antiferromagnetic"}, "notes_on_the_results": {"notes": ["By Löwdin's projections, S1's p orbital along the axis of Vzz holds 1.67 electrons, and the two across it 1.60 each on average; S2's p orbital along the axis of Vzz holds 1.69 electrons, and the two across it 1.63 each on average; S3's p orbital along the axis of Vzz holds 1.66 electrons, and the two across it 1.63 each on average. These counts move charge from anions to cations, so they compare only between sites with like neighbours, and to about 0.03 electron. In our tests an imbalance of under 0.2 electron followed the gradient poorly.", "Where the asymmetry is near 1, Vzz's sign and axis say little."]}, "run_times": {"this_property": ["r²SCAN single point with electric field gradients (24 atoms, 72 k-points, spin-polarised): 1.7 min on 16 vCPUs (AMD EPYC).", "r²SCAN single point (24 atoms, 72 k-points, spin-polarised): 1.8 min on 16 vCPUs (AMD EPYC).", "Together these used 55 vCPU-minutes."]}}